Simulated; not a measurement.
{"material": "TaSi₂ on Ga₂AsP(001)", "family": "semiconductors under one contact", "design": {"semiconductor": "Ga2AsP", "face": "(001)", "contact": "TaSi2"}, "name": "TaSi₂ on Ga₂AsP(001)", "semiconductor": "Ga2AsP", "semiconductor_face": "(001)", "contact": "TaSi2", "contact_structure": "CrSi₂ type", "contact_space_group": "P6_222", "spin": "none, so any magnetic order is left out", "terminating_element": null, "segregated_element": null, "method": "Periodic cells of alternating semiconductor and contact, each with two interfaces and its own orientation of the contact, which takes the strain. The learned potential PET-MAD chose each cell's endings and arrangement. Our DFT code then relaxed all but the semiconductor's middle in r²SCAN (PAW, 480 eV). A barrier joins r²SCAN's Fermi level to the bulk's HSE06 band edges through the electrostatic potential in that middle, with spin–orbit coupling in the valence edge. It and the interface energy are means of the cell's two interfaces. The interface energy is against the bulk semiconductor and the strained contact, whose strain energy is the learned potential's, at the chemical potentials given, which are in the middle of any range that is left free, and against the pure element for any added atoms. That with no reservoir has each cell at the potentials that favour it least, of those that the two crystals allow with the difference between the two mixed elements held as given. A relaxation has settled once its forces are under 0.12 eV/Å and the next step promises under 0.03 eV, or once they are under 0.35 eV/Å and two steps have gained under 0.03 eV.", "check_against_measurements": {"summary": "The calculated electron barriers were compared with 84 published values, for cleanly laid metals and a few silicides on 16 semiconductors, and their difference between two semiconductors under one contact was 0.42 eV off (root mean square), or 0.38 eV without two partly finished cases. Diamond, SiC, GaN and ZnO were then set aside, as their barriers had been 0.6 to 1.2 eV off in separate checks of changing the contact, and on the other eleven it was 0.30 eV off, against 0.58 eV for predicting none, with barriers that were 0.16 eV too low on average, and nearly 0.4 eV on ZnS, ZnTe and CdTe. The difference between two contacts on one III–V crystal was worse than predicting none, and so was that between two nitrides or other such compounds on Si or Ge. On Ge, counting a later comparison, six of the seven contacts that were calculated under 0.35 eV measure 0.49 to 0.60. The ordered alloys, InAs, GaSb, AlSb, AlP, BP, BAs, BeTe, CdSe, the polar faces of CdS, compound contacts on any of these but Si and Ge, hole barriers, interface energies and the effect of changing the face are unchecked.", "properties": {"electron barrier": {"bar": "missed, with an error in a change of 0.42 eV, against a bar of 0.40 and 1.50 for predicting no change, once two partly finished cases are counted", "least_change_taken_as_resolved": "0.45 eV"}}, "failed": {"a barrier's change between two contacts on one III–V crystal": "an error in a change of 0.22 eV, against a bar of 0.40 and 0.17 for predicting no change", "a barrier's change between two nitrides or other such compounds on Si or Ge": "an error in a change of 0.36 eV, against a bar of 0.40 and 0.26 for predicting no change"}}, "notes": ["arsenic's chemical potential is against its layers as r²SCAN relaxed them, which lie much further apart than in grey arsenic", "every interface is clean and at 0 K; the search lets the outer 3 to 4 Å of each crystal mix, which for a reactive metal can take up most or all of the contact, as that may be only 11 Å thick", "the search is short and can miss the lowest arrangement, and the barriers have no image lowering or band bending", "the k-mesh is shifted to leave out the zone's centre, so states at a band's very edge aren't sampled; a negative barrier means that the Fermi level lies in the band, and its size is rough", "VASP supplied the band edges' small steps from the k-mesh to the true extrema, and the spin–orbit shift", "the two mixed elements' chemical potentials differ as the energies of formation of GaAs and GaP do, or as nearly as the contact allows", "Ga₂AsP is an ordered crystal, which stands for the alloy with equal parts"], "caution": "Some of these results are doubtful; see the notes after them.", "electron_barrier_eV": 0.94, "hole_barrier_eV": 0.87, "hse06_band_gap_eV": 1.81, "interface_energy_J_per_m2": 1.64, "interface_energy_with_no_reservoir_J_per_m2": 2.1, "values_are": "means over the cells", "cells_without_a_result": 0, "barrier_standard_error_eV": 0.12, "barrier_standard_error_is": "from these cells' scatter", "chemical_potentials_against_the_elements_eV": {"Ga": -0.44, "As": -0.44, "P": -0.59, "Ta": -0.69, "Si": -0.35}, "cells": [{"contact_face": "(10-10)", "contact_strains_percent": [2.1, -3.5], "area_angstrom2": 92.7, "formula": "As30Ga55P30Si58Ta33", "electron_barrier_eV": 0.93, "hole_barrier_eV": 0.88, "interface_energy_J_per_m2": 1.47, "k_mesh": [4, 2, 1], "largest_force_eV_per_angstrom": 0.091, "relaxation_settled": true, "thickest_mixed_layer_angstrom": 0.1, "contact_atoms": 91, "contact_atoms_over_3.6_angstrom_from_the_semiconductors": 56, "structure_from_the_learned_potential": {"lattice_angstrom": [[0.0, 7.861, 0.0], [-11.791, 0.0, 0.0], [-3.979, -1.959, 40.824]], "species": ["Ta", "Ta", "Ta", "Si", "Si", "Si", "Si", "Si", "Si", "Si", "Si", "Si", "Ta", "Ta", "Ta", "Ta", "Ta", "Ta", "Si", "Ga", "Si", "P", "P", "P", "P", "P", "P", "Ga", "Ga", "Ga", "Ga", "Ga", "Ga", "As", "As", "As", "As", "As", "As", "Ga", "Ga", "Ga", "Ga", "Ga", "Ga", "P", "P", "P", "P", "P", "P", "Ga", "Ga", "Ga", "Ga", "Ga", "Ga", "As", "As", "As", "As", "As", "As", "Ga", "Ga", "Ga", "Ga", "Ga", "Ga", "P", "P", "P", "P", "P", "P", "Ga", "Ga", "Ga", "Ga", "Ga", "Ga", "As", "As", "As", "As", "As", "As", "Ga", "Ga", "Ga", "Ga", "Ga", "Ga", "P", "P", "P", "P", "P", "P", "Ga", "Ga", "Ga", "Ga", "Ga", "Ga", "As", "As", "As", "As", "As", "As", "Ga", "Ga", "Ga", "Ga", "Ga", "Ga", "P", "P", "P", "P", "P", "P", "Ga", "Ga", "Ga", "Ga", "Ga", "Ga", "As", "As", "As", "As", "As", "As", "Si", "Si", "Ta", "Ta", "Ta", "Ta", "Ta", "Ta", "Si", "Si", "Si", "Si", "Si", "Si", "Si", "Si", "Si", "Ta", "Ta", "Ta", "Si", "Si", "Si", "Si", "Si", "Si", "Si", "Si", "Si", "Ta", "Ta", "Ta", "Ta", "Ta", "Ta", "Si", "Si", "Si", "Si", "Si", "Si", "Si", "Si", "Si", "Ta", "Ta", "Ta", "Si", "Si", "Si", "Si", "Si", "Si", "Si", "Si", "Si", "Ta", "Ta", "Ta", "Ta", "Ta", "Ta", "Si", "Si", "Si", "Si", "Si", "Si", "Si", "Si", "Si"], "cartesian_positions_angstrom": [[-9.786, 3.27, -16.133], [-1.916, 5.891, -16.19], [-5.843, 8.526, -16.122], [-2.196, 3.447, -15.525], [-1.651, 8.332, -15.524], [-6.11, 6.065, -15.46], [-9.507, 5.73, -15.446], [-10.054, 0.831, -15.472], [-5.593, 3.11, -15.488], [-11.755, 4.553, -14.905], [-3.877, 7.213, -14.91], [-7.821, 1.986, -14.837], [-7.518, 4.382, -13.972], [-4.242, 4.758, -14.076], [-0.418, 2.133, -14.021], [-11.38, 7.012, -14.074], [-8.048, 7.444, -13.947], [-3.46, 1.773, -14.046], [-1.927, 5.901, -13.528], [-9.848, 3.218, -13.095], [-5.774, 8.592, -13.074], [-5.65, 3.06, -12.651], [-6.053, 6.068, -12.827], [-2.112, 3.708, -12.58], [-9.518, 5.764, -12.852], [-1.811, 8.071, -12.566], [-10.033, 0.8, -12.619], [-11.694, 3.798, -11.326], [-7.883, 0.018, -11.273], [-4.07, 7.999, -11.3], [-3.978, 3.848, -11.045], [-7.755, 3.927, -11.288], [-11.729, 7.919, -11.033], [-7.855, 1.975, -9.791], [-3.95, 5.968, -9.845], [-11.813, 2.016, -9.648], [0.013, 5.804, -9.84], [-3.911, 1.91, -9.633], [-7.858, 5.896, -9.784], [-9.799, 1.968, -8.294], [-1.969, 5.893, -8.381], [-5.929, 1.969, -8.283], [-5.906, 5.92, -8.331], [-9.816, 5.866, -8.336], [-1.957, 1.956, -8.212], [-9.827, 7.842, -6.98], [-9.819, 3.927, -6.956], [-5.902, 7.863, -6.956], [-5.895, 3.95, -6.971], [-1.959, 7.821, -6.957], [-1.973, 3.959, -6.96], [-7.861, 7.862, -5.61], [-7.861, 3.931, -5.61], [-3.93, 7.862, -5.61], [-3.93, 3.931, -5.61], [0.0, 0.0, -5.61], [0.0, 3.931, -5.61], [-7.861, 1.965, -4.171], [-7.861, 5.896, -4.171], [-3.93, 1.965, -4.171], [-3.93, 5.896, -4.171], [-11.791, 1.965, -4.171], [-11.791, 5.896, -4.171], [-9.826, 1.965, -2.731], [-9.826, 5.896, -2.731], [-5.896, 1.965, -2.731], [-5.896, 5.896, -2.731], [-1.965, 1.965, -2.731], [-1.965, 5.896, -2.731], [-9.826, 7.862, -1.39], [-9.826, 3.931, -1.39], [-5.896, 7.862, -1.39], [-5.896, 3.931, -1.39], [-1.965, 7.862, -1.39], [-1.965, 3.931, -1.39], [-7.861, 7.862, -0.048], [-7.861, 3.931, -0.048], [-3.93, 7.862, -0.048], [-3.93, 3.931, -0.048], [0.0, 0.0, -0.048], [0.0, 3.931, -0.048], [-7.861, 1.965, 1.39], [-7.861, 5.896, 1.39], [-3.93, 1.965, 1.39], [-3.93, 5.896, 1.39], [-11.791, 1.965, 1.39], [-11.791, 5.896, 1.39], [-9.826, 1.965, 2.83], [-9.826, 5.896, 2.83], [-5.896, 1.965, 2.83], [-5.896, 5.896, 2.83], [-1.965, 1.965, 2.83], [-1.965, 5.896, 2.83], [-9.826, 7.862, 4.172], [-9.826, 3.931, 4.172], [-5.896, 7.862, 4.172], [-5.896, 3.931, 4.172], [-1.965, 7.862, 4.172], [-1.965, 3.931, 4.172], [-7.861, 7.862, 5.513], [-7.861, 3.931, 5.513], [-3.93, 7.862, 5.513], [-3.93, 3.931, 5.513], [0.0, 0.0, 5.513], [0.0, 3.931, 5.513], [-7.88, 1.971, 6.958], [-7.88, 5.892, 6.948], [-3.912, 1.969, 6.948], [-3.912, 5.889, 6.958], [-11.777, 1.968, 6.963], [-11.807, 5.892, 6.962], [-5.9, 5.866, 8.346], [-5.892, 1.996, 8.346], [-9.845, 5.905, 8.39], [-1.948, 1.959, 8.392], [-1.961, 5.885, 8.429], [-9.832, 1.978, 8.43], [-5.897, 7.86, 9.605], [-5.898, 3.93, 9.739], [-1.958, 0.013, 9.773], [-9.835, 7.848, 9.774], [-1.983, 3.896, 9.776], [-9.809, 3.967, 9.774], [-7.785, 0.044, 10.993], [-4.008, 7.82, 10.991], [-11.791, 3.934, 11.076], [-7.828, 3.946, 11.136], [-11.792, 0.003, 11.156], [-3.965, 3.914, 11.136], [-7.904, 1.927, 12.501], [-3.888, 5.934, 12.501], [-4.179, 1.882, 12.538], [-7.615, 5.979, 12.541], [-11.628, 2.062, 12.725], [-0.161, 5.802, 12.73], [-2.077, 1.3, 13.693], [-9.716, 6.58, 13.692], [-9.587, 1.18, 14.423], [-2.21, 6.697, 14.422], [-6.171, 1.525, 14.411], [-5.622, 6.352, 14.412], [-1.508, 3.774, 14.465], [-10.283, 4.113, 14.47], [-11.794, 0.007, 15.15], [-3.912, 2.669, 15.191], [-7.879, 5.21, 15.194], [-7.542, 7.655, 15.702], [-4.25, 0.22, 15.705], [-8.21, 2.852, 15.746], [-3.58, 5.024, 15.747], [-11.453, 2.382, 15.876], [-0.342, 5.498, 15.88], [-5.894, 3.939, 16.396], [-9.818, 6.566, 16.432], [-1.976, 1.314, 16.434], [-6.159, 1.47, 17.09], [-10.081, 4.11, 17.125], [-2.232, 6.727, 17.118], [-9.563, 1.153, 17.117], [-1.712, 3.768, 17.127], [-5.636, 6.409, 17.091], [-7.859, 5.25, 17.727], [-11.791, 0.01, 17.728], [-3.931, 2.63, 17.726], [-8.174, 2.828, 18.509], [-0.318, 5.453, 18.547], [-4.241, 0.207, 18.503], [-11.474, 2.426, 18.546], [-3.617, 5.05, 18.511], [-7.552, 7.67, 18.503], [-5.896, 3.936, 19.208], [-9.83, 6.56, 19.237], [-1.963, 1.313, 19.237], [-9.482, 1.081, 19.93], [-1.622, 3.7, 19.94], [-5.551, 6.322, 19.916], [-10.171, 4.174, 19.94], [-2.312, 6.791, 19.934], [-6.242, 1.551, 19.916], [-7.861, 5.25, 20.548], [-11.793, 0.008, 20.57], [-3.933, 2.626, 20.549], [-8.128, 2.8, 21.222], [-0.262, 5.424, 21.246], [-4.193, 0.179, 21.224], [-11.534, 2.455, 21.244], [-3.668, 5.076, 21.225], [-7.604, 7.698, 21.223], [-9.825, 6.56, 21.876], [-1.968, 1.318, 21.873], [-5.895, 3.938, 21.841], [-10.15, 4.138, 22.644], [-2.28, 6.755, 22.645], [-6.214, 1.512, 22.623], [-1.643, 3.74, 22.647], [-5.578, 6.36, 22.624], [-9.515, 1.12, 22.641], [-7.869, 5.25, 23.352], [-11.792, 0.004, 23.39], [-3.924, 2.616, 23.358], [-11.463, 2.39, 24.065], [-3.577, 4.998, 24.053], [-7.52, 7.625, 24.056], [-0.335, 5.487, 24.074], [-4.277, 0.24, 24.069], [-8.213, 2.871, 24.046]]}, "structure_relaxed_in_r2scan": {"lattice_angstrom": [[0.0, 7.861, 0.0], [-11.791, 0.0, 0.0], [-3.977, -1.95, 40.877]], "species": ["Ta", "Ta", "Ta", "Si", "Si", "Si", "Si", "Si", "Si", "Si", "Si", "Si", "Ta", "Ta", "Ta", "Ta", "Ta", "Ta", "Si", "Ga", "Si", "P", "P", "P", "P", "P", "P", "Ga", "Ga", "Ga", "Ga", "Ga", "Ga", "As", "As", "As", "As", "As", "As", "Ga", "Ga", "Ga", "Ga", "Ga", "Ga", "P", "P", "P", "P", "P", "P", "Ga", "Ga", "Ga", "Ga", "Ga", "Ga", "As", "As", "As", "As", "As", "As", "Ga", "Ga", "Ga", "Ga", "Ga", "Ga", "P", "P", "P", "P", "P", "P", "Ga", "Ga", "Ga", "Ga", "Ga", "Ga", "As", "As", "As", "As", "As", "As", "Ga", "Ga", "Ga", "Ga", "Ga", "Ga", "P", "P", "P", "P", "P", "P", "Ga", "Ga", "Ga", "Ga", "Ga", "Ga", "As", "As", "As", "As", "As", "As", "Ga", "Ga", "Ga", "Ga", "Ga", "Ga", "P", "P", "P", "P", "P", "P", "Ga", "Ga", "Ga", "Ga", "Ga", "Ga", "As", "As", "As", "As", "As", "As", "Si", "Si", "Ta", "Ta", "Ta", "Ta", "Ta", "Ta", "Si", "Si", "Si", "Si", "Si", "Si", "Si", "Si", "Si", "Ta", "Ta", "Ta", "Si", "Si", "Si", "Si", "Si", "Si", "Si", "Si", "Si", "Ta", "Ta", "Ta", "Ta", "Ta", "Ta", "Si", "Si", "Si", "Si", "Si", "Si", "Si", "Si", "Si", "Ta", "Ta", "Ta", "Si", "Si", "Si", "Si", "Si", "Si", "Si", "Si", "Si", "Ta", "Ta", "Ta", "Ta", "Ta", "Ta", "Si", "Si", "Si", "Si", "Si", "Si", "Si", "Si", "Si"], "cartesian_positions_angstrom": [[-9.779, 3.272, -16.174], [-1.926, 5.881, -16.226], [-5.852, 8.507, -16.17], [-2.169, 3.435, -15.511], [-1.672, 8.326, -15.511], [-6.111, 6.065, -15.448], [-9.511, 5.707, -15.42], [-10.055, 0.836, -15.47], [-5.586, 3.089, -15.484], [-11.743, 4.54, -14.889], [-3.899, 7.214, -14.897], [-7.824, 1.976, -14.874], [-7.512, 4.376, -13.981], [-4.245, 4.749, -14.071], [-0.407, 2.079, -14.01], [-11.379, 7.011, -14.076], [-8.036, 7.444, -13.949], [-3.464, 1.815, -14.027], [-1.939, 5.901, -13.574], [-9.836, 3.22, -13.137], [-5.784, 8.554, -13.085], [-5.66, 3.077, -12.688], [-6.07, 6.068, -12.791], [-2.138, 3.691, -12.579], [-9.5, 5.757, -12.837], [-1.801, 8.082, -12.558], [-10.037, 0.767, -12.657], [-11.706, 3.781, -11.364], [-7.842, -0.01, -11.254], [-4.066, 8.012, -11.318], [-4.001, 3.89, -11.051], [-7.746, 3.95, -11.273], [-11.728, 7.92, -11.024], [-7.858, 1.975, -9.792], [-3.953, 5.996, -9.832], [-11.806, 2.025, -9.637], [0.02, 5.793, -9.848], [-3.923, 1.934, -9.641], [-7.853, 5.894, -9.744], [-9.795, 1.964, -8.286], [-1.962, 5.893, -8.379], [-5.93, 1.976, -8.281], [-5.892, 5.932, -8.311], [-9.827, 5.856, -8.326], [-1.966, 1.962, -8.212], [-9.828, 7.838, -6.972], [-9.821, 3.924, -6.944], [-5.9, 7.874, -6.944], [-5.892, 3.954, -6.962], [-1.959, 7.826, -6.954], [-1.972, 3.962, -6.954], [-7.861, 7.862, -5.61], [-7.861, 3.931, -5.61], [-3.93, 7.862, -5.61], [-3.93, 3.931, -5.61], [0.0, 0.0, -5.61], [0.0, 3.931, -5.61], [-7.861, 1.965, -4.171], [-7.861, 5.896, -4.171], [-3.93, 1.965, -4.171], [-3.93, 5.896, -4.171], [-11.791, 1.965, -4.171], [-11.791, 5.896, -4.171], [-9.826, 1.965, -2.731], [-9.826, 5.896, -2.731], [-5.896, 1.965, -2.731], [-5.896, 5.896, -2.731], [-1.965, 1.965, -2.731], [-1.965, 5.896, -2.731], [-9.826, 7.862, -1.39], [-9.826, 3.931, -1.39], [-5.896, 7.862, -1.39], [-5.896, 3.931, -1.39], [-1.965, 7.862, -1.39], [-1.965, 3.931, -1.39], [-7.861, 7.862, -0.048], [-7.861, 3.931, -0.048], [-3.93, 7.862, -0.048], [-3.93, 3.931, -0.048], [0.0, 0.0, -0.048], [0.0, 3.931, -0.048], [-7.861, 1.965, 1.39], [-7.861, 5.896, 1.39], [-3.93, 1.965, 1.39], [-3.93, 5.896, 1.39], [-11.791, 1.965, 1.39], [-11.791, 5.896, 1.39], [-9.826, 1.965, 2.83], [-9.826, 5.896, 2.83], [-5.896, 1.965, 2.83], [-5.896, 5.896, 2.83], [-1.965, 1.965, 2.83], [-1.965, 5.896, 2.83], [-9.826, 7.862, 4.172], [-9.826, 3.931, 4.172], [-5.896, 7.862, 4.172], [-5.896, 3.931, 4.172], [-1.965, 7.862, 4.172], [-1.965, 3.931, 4.172], [-7.861, 7.862, 5.513], [-7.861, 3.931, 5.513], [-3.93, 7.862, 5.513], [-3.93, 3.931, 5.513], [0.0, 0.0, 5.513], [0.0, 3.931, 5.513], [-7.877, 1.971, 6.952], [-7.873, 5.894, 6.943], [-3.92, 1.968, 6.944], [-3.915, 5.89, 6.952], [-11.778, 1.97, 6.955], [-11.805, 5.892, 6.955], [-5.896, 5.866, 8.356], [-5.896, 1.997, 8.357], [-9.84, 5.899, 8.384], [-1.952, 1.964, 8.384], [-1.963, 5.892, 8.424], [-9.829, 1.972, 8.424], [-5.896, 7.862, 9.613], [-5.896, 3.932, 9.746], [-1.948, 0.019, 9.756], [-9.844, 7.844, 9.756], [-1.992, 3.903, 9.758], [-9.801, 3.961, 9.758], [-7.807, 0.001, 10.98], [-3.985, 7.863, 10.981], [-11.792, 3.933, 11.045], [-7.835, 3.915, 11.138], [-11.791, 0.002, 11.166], [-3.958, 3.949, 11.139], [-7.914, 1.888, 12.481], [-3.879, 5.976, 12.482], [-4.166, 1.921, 12.55], [-7.628, 5.943, 12.551], [-11.599, 2.084, 12.718], [-0.195, 5.782, 12.718], [-2.029, 1.263, 13.678], [-9.765, 6.606, 13.679], [-9.567, 1.176, 14.432], [-2.227, 6.694, 14.433], [-6.19, 1.565, 14.416], [-5.604, 6.304, 14.416], [-1.502, 3.763, 14.454], [-10.293, 4.107, 14.453], [-11.793, 0.004, 15.153], [-3.934, 2.649, 15.202], [-7.86, 5.222, 15.203], [-7.52, 7.654, 15.687], [-4.273, 0.216, 15.687], [-8.215, 2.877, 15.741], [-3.579, 4.992, 15.743], [-11.455, 2.358, 15.87], [-0.339, 5.511, 15.87], [-5.897, 3.935, 16.393], [-9.807, 6.563, 16.439], [-1.986, 1.307, 16.438], [-6.168, 1.455, 17.086], [-10.108, 4.097, 17.116], [-2.252, 6.713, 17.106], [-9.542, 1.157, 17.106], [-1.687, 3.773, 17.116], [-5.625, 6.415, 17.086], [-7.861, 5.245, 17.74], [-11.793, 0.005, 17.734], [-3.931, 2.625, 17.74], [-8.172, 2.824, 18.532], [-0.319, 5.457, 18.562], [-4.237, 0.206, 18.526], [-11.474, 2.414, 18.562], [-3.621, 5.046, 18.534], [-7.556, 7.664, 18.525], [-5.896, 3.935, 19.233], [-9.825, 6.555, 19.249], [-1.969, 1.316, 19.251], [-9.478, 1.083, 19.958], [-1.618, 3.7, 19.966], [-5.547, 6.321, 19.941], [-10.177, 4.172, 19.964], [-2.316, 6.788, 19.959], [-6.245, 1.549, 19.939], [-7.86, 5.252, 20.566], [-11.793, 0.005, 20.565], [-3.933, 2.618, 20.568], [-8.133, 2.796, 21.253], [-0.271, 5.424, 21.278], [-4.2, 0.168, 21.259], [-11.524, 2.45, 21.278], [-3.66, 5.074, 21.256], [-7.592, 7.702, 21.258], [-9.826, 6.563, 21.878], [-1.969, 1.311, 21.883], [-5.896, 3.936, 21.871], [-10.154, 4.15, 22.69], [-2.276, 6.751, 22.696], [-6.206, 1.515, 22.678], [-1.642, 3.73, 22.69], [-5.588, 6.356, 22.677], [-9.516, 1.118, 22.691], [-7.869, 5.262, 23.382], [-11.792, 0.006, 23.41], [-3.924, 2.609, 23.388], [-11.453, 2.394, 24.107], [-3.575, 5.003, 24.108], [-7.518, 7.641, 24.116], [-0.343, 5.481, 24.118], [-4.28, 0.229, 24.125], [-8.222, 2.869, 24.1]]}}, {"contact_face": "(10-10)", "contact_strains_percent": [2.1, -3.5], "area_angstrom2": 92.7, "formula": "As30Ga54P30Si55Ta33", "electron_barrier_eV": 1.15, "hole_barrier_eV": 0.66, "interface_energy_J_per_m2": 1.54, "rough_electron_barriers_at_the_semiconductors_upper_and_lower_faces_from_the_field_in_its_middle_eV": [1.01, 1.29], "k_mesh": [4, 2, 1], "largest_force_eV_per_angstrom": 0.056, "relaxation_settled": true, "thickest_mixed_layer_angstrom": 0.0, "contact_atoms": 88, "contact_atoms_over_3.6_angstrom_from_the_semiconductors": 55, "structure_from_the_learned_potential": {"lattice_angstrom": [[0.0, 7.861, 0.0], [-11.791, 0.0, 0.0], [1.765, -0.109, 40.481]], "species": ["Si", "Si", "Si", "Si", "Si", "Si", "Ta", "Ta", "Ta", "Si", "Si", "Si", "Si", "Si", "Si", "Si", "Si", "Si", "Ta", "Ta", "Ta", "Ta", "Ta", "Ta", "P", "P", "P", "P", "P", "P", "Ga", "Ga", "Ga", "Ga", "Ga", "Ga", "As", "As", "As", "As", "As", "As", "Ga", "Ga", "Ga", "Ga", "Ga", "Ga", "P", "P", "P", "P", "P", "P", "Ga", "Ga", "Ga", "Ga", "Ga", "Ga", "As", "As", "As", "As", "As", "As", "Ga", "Ga", "Ga", "Ga", "Ga", "Ga", "P", "P", "P", "P", "P", "P", "Ga", "Ga", "Ga", "Ga", "Ga", "Ga", "As", "As", "As", "As", "As", "As", "Ga", "Ga", "Ga", "Ga", "Ga", "Ga", "P", "P", "P", "P", "P", "P", "Ga", "Ga", "Ga", "Ga", "Ga", "Ga", "As", "As", "As", "As", "As", "As", "Ga", "Ga", "Ga", "Ga", "Ga", "Ga", "P", "P", "P", "P", "P", "P", "Ga", "Ga", "Ga", "Ga", "Ga", "Ga", "As", "As", "As", "As", "As", "As", "Si", "Si", "Ta", "Ta", "Ta", "Ta", "Ta", "Ta", "Si", "Si", "Si", "Si", "Si", "Si", "Si", "Si", "Ta", "Ta", "Ta", "Si", "Si", "Si", "Si", "Si", "Si", "Si", "Si", "Si", "Ta", "Ta", "Ta", "Ta", "Ta", "Ta", "Si", "Si", "Si", "Si", "Si", "Si", "Si", "Si", "Si", "Ta", "Ta", "Ta", "Si", "Si", "Si", "Si", "Si", "Si", "Si", "Si", "Si", "Ta", "Ta", "Ta", "Ta", "Ta", "Ta", "Si", "Si", "Si"], "cartesian_positions_angstrom": [[-5.982, 5.86, -16.54], [-9.915, 3.205, -16.52], [-5.438, 0.949, -16.526], [-9.362, 6.17, -16.521], [-2.041, 0.575, -16.51], [-1.494, 3.556, -16.505], [-5.716, 3.4, -15.892], [-1.785, 5.992, -15.868], [-9.639, 0.766, -15.755], [-3.362, 2.352, -15.238], [-11.216, 4.926, -15.176], [-7.306, 7.61, -15.171], [-8.033, 4.418, -15.167], [-4.131, 7.111, -15.15], [-0.21, 1.779, -15.104], [-3.806, 4.735, -14.558], [-11.601, 7.258, -14.485], [-7.636, 2.106, -14.456], [-6.086, 5.768, -13.885], [-9.281, 6.257, -13.876], [-10.004, 3.081, -13.839], [-5.304, 1.185, -13.813], [-1.492, 3.655, -13.811], [-2.099, 0.398, -13.738], [-1.962, 5.914, -13.272], [-9.721, 0.68, -12.821], [-3.237, 2.332, -12.717], [-5.948, 3.563, -12.586], [-5.944, 7.42, -12.082], [-9.632, 4.681, -12.05], [-0.215, 0.2, -11.602], [-0.088, 3.914, -11.4], [-3.641, 7.838, -11.332], [-7.972, 0.092, -11.116], [-7.684, 3.927, -11.02], [-4.227, 3.756, -10.964], [-0.029, 5.995, -9.994], [-0.022, 1.994, -9.845], [-3.84, 5.857, -9.798], [-7.899, 1.982, -9.623], [-7.855, 5.957, -9.645], [-3.926, 1.782, -9.61], [-9.926, 5.901, -8.376], [-1.871, 5.892, -8.369], [-5.834, 5.932, -8.315], [-1.902, 1.974, -8.297], [-9.926, 1.974, -8.297], [-5.91, 1.916, -8.225], [-9.851, 7.851, -6.97], [-9.861, 3.952, -6.97], [-5.885, 7.834, -6.904], [-5.886, 3.94, -6.963], [-1.949, 7.845, -6.966], [-1.944, 3.948, -6.964], [-7.861, 7.862, -5.61], [-7.861, 3.931, -5.61], [-3.93, 7.862, -5.61], [-3.93, 3.931, -5.61], [0.0, 0.0, -5.61], [0.0, 3.931, -5.61], [-7.861, 1.965, -4.171], [-7.861, 5.896, -4.171], [-3.93, 1.965, -4.171], [-3.93, 5.896, -4.171], [-11.791, 1.965, -4.171], [-11.791, 5.896, -4.171], [-9.826, 1.965, -2.731], [-9.826, 5.896, -2.731], [-5.896, 1.965, -2.731], [-5.896, 5.896, -2.731], [-1.965, 1.965, -2.731], [-1.965, 5.896, -2.731], [-9.826, 7.862, -1.39], [-9.826, 3.931, -1.39], [-5.896, 7.862, -1.39], [-5.896, 3.931, -1.39], [-1.965, 7.862, -1.39], [-1.965, 3.931, -1.39], [-7.861, 7.862, -0.048], [-7.861, 3.931, -0.048], [-3.93, 7.862, -0.048], [-3.93, 3.931, -0.048], [0.0, 0.0, -0.048], [0.0, 3.931, -0.048], [-7.861, 1.965, 1.39], [-7.861, 5.896, 1.39], [-3.93, 1.965, 1.39], [-3.93, 5.896, 1.39], [-11.791, 1.965, 1.39], [-11.791, 5.896, 1.39], [-9.826, 1.965, 2.83], [-9.826, 5.896, 2.83], [-5.896, 1.965, 2.83], [-5.896, 5.896, 2.83], [-1.965, 1.965, 2.83], [-1.965, 5.896, 2.83], [-9.826, 7.862, 4.172], [-9.826, 3.931, 4.172], [-5.896, 7.862, 4.172], [-5.896, 3.931, 4.172], [-1.965, 7.862, 4.172], [-1.965, 3.931, 4.172], [-7.861, 7.862, 5.513], [-7.861, 3.931, 5.513], [-3.93, 7.862, 5.513], [-3.93, 3.931, 5.513], [0.0, 0.0, 5.513], [0.0, 3.931, 5.513], [-7.876, 1.969, 6.97], [-7.851, 5.893, 6.947], [-3.916, 1.961, 6.97], [-3.941, 5.898, 6.948], [-11.792, 1.965, 6.971], [-11.792, 5.896, 6.92], [-9.835, 5.888, 8.346], [-1.956, 5.907, 8.346], [-5.897, 1.965, 8.384], [-5.896, 5.897, 8.397], [-9.84, 1.983, 8.434], [-1.952, 1.95, 8.436], [-9.847, 7.81, 9.709], [-1.946, 3.984, 9.71], [-5.891, 3.922, 9.751], [-5.903, 0.006, 9.753], [-9.87, 3.992, 9.754], [-1.922, 7.801, 9.755], [-3.896, 3.978, 11.045], [-7.9, 7.818, 11.049], [-7.871, 4.034, 11.052], [-3.921, 7.76, 11.05], [-11.736, 7.717, 11.164], [-0.055, 4.078, 11.163], [-3.45, 1.944, 12.359], [-8.345, 1.989, 12.365], [-11.794, 1.966, 12.39], [-7.82, 5.917, 12.655], [-3.982, 5.872, 12.652], [-11.791, 5.897, 12.84], [-4.771, 2.294, 14.216], [-7.029, 1.635, 14.224], [-2.218, 6.919, 14.348], [-1.68, 2.055, 14.352], [-10.127, 1.87, 14.355], [-9.584, 4.868, 14.352], [-6.254, 4.506, 14.346], [-5.555, 7.282, 14.349], [-9.833, 7.267, 15.111], [-1.97, 4.524, 15.113], [-0.244, 0.43, 15.641], [-11.56, 3.498, 15.642], [-8.157, 3.182, 15.707], [-3.648, 0.746, 15.707], [-4.175, 5.669, 15.734], [-7.629, 6.123, 15.737], [-0.009, 5.895, 16.461], [-3.888, 3.249, 16.46], [-7.926, 0.679, 16.466], [-2.314, 6.938, 17.044], [-10.222, 1.749, 17.035], [-6.226, 4.324, 16.994], [-1.588, 2.18, 17.032], [-9.494, 4.853, 17.044], [-5.584, 7.468, 16.995], [-5.904, 1.964, 17.692], [-1.976, 4.562, 17.72], [-9.834, 7.225, 17.722], [-4.27, 5.71, 18.441], [-0.332, 0.44, 18.446], [-8.191, 3.064, 18.428], [-3.62, 0.864, 18.424], [-11.478, 3.484, 18.448], [-7.542, 6.081, 18.445], [-3.942, 3.289, 19.228], [-0.01, 5.894, 19.24], [-7.873, 0.643, 19.24], [-2.241, 7.032, 19.848], [-10.105, 1.791, 19.859], [-6.166, 4.41, 19.843], [-5.647, 7.387, 19.845], [-1.707, 2.138, 19.847], [-9.57, 4.76, 19.848], [-5.909, 1.967, 20.514], [-1.972, 4.581, 20.527], [-9.837, 7.204, 20.537], [-4.29, 5.668, 21.144], [-0.354, 0.42, 21.151], [-8.224, 3.036, 21.154], [-3.597, 0.89, 21.144], [-11.449, 3.503, 21.156], [-7.522, 6.13, 21.153], [-7.874, 0.655, 21.87], [-3.939, 3.277, 21.849], [-0.011, 5.894, 21.851], [-6.231, 4.37, 22.556], [-2.294, 7.014, 22.564], [-10.158, 1.752, 22.584], [-5.594, 7.422, 22.554], [-1.649, 2.169, 22.549], [-9.518, 4.789, 22.567], [-5.918, 1.962, 23.391], [-1.968, 4.59, 23.35], [-9.834, 7.204, 23.383]]}, "structure_relaxed_in_r2scan": {"lattice_angstrom": [[0.0, 7.861, 0.0], [-11.791, 0.0, 0.0], [1.779, -0.134, 40.557]], "species": ["Si", "Si", "Si", "Si", "Si", "Si", "Ta", "Ta", "Ta", "Si", "Si", "Si", "Si", "Si", "Si", "Si", "Si", "Si", "Ta", "Ta", "Ta", "Ta", "Ta", "Ta", "P", "P", "P", "P", "P", "P", "Ga", "Ga", "Ga", "Ga", "Ga", "Ga", "As", "As", "As", "As", "As", "As", "Ga", "Ga", "Ga", "Ga", "Ga", "Ga", "P", "P", "P", "P", "P", "P", "Ga", "Ga", "Ga", "Ga", "Ga", "Ga", "As", "As", "As", "As", "As", "As", "Ga", "Ga", "Ga", "Ga", "Ga", "Ga", "P", "P", "P", "P", "P", "P", "Ga", "Ga", "Ga", "Ga", "Ga", "Ga", "As", "As", "As", "As", "As", "As", "Ga", "Ga", "Ga", "Ga", "Ga", "Ga", "P", "P", "P", "P", "P", "P", "Ga", "Ga", "Ga", "Ga", "Ga", "Ga", "As", "As", "As", "As", "As", "As", "Ga", "Ga", "Ga", "Ga", "Ga", "Ga", "P", "P", "P", "P", "P", "P", "Ga", "Ga", "Ga", "Ga", "Ga", "Ga", "As", "As", "As", "As", "As", "As", "Si", "Si", "Ta", "Ta", "Ta", "Ta", "Ta", "Ta", "Si", "Si", "Si", "Si", "Si", "Si", "Si", "Si", "Ta", "Ta", "Ta", "Si", "Si", "Si", "Si", "Si", "Si", "Si", "Si", "Si", "Ta", "Ta", "Ta", "Ta", "Ta", "Ta", "Si", "Si", "Si", "Si", "Si", "Si", "Si", "Si", "Si", "Ta", "Ta", "Ta", "Si", "Si", "Si", "Si", "Si", "Si", "Si", "Si", "Si", "Ta", "Ta", "Ta", "Ta", "Ta", "Ta", "Si", "Si", "Si"], "cartesian_positions_angstrom": [[-6.0, 5.88, -16.532], [-9.918, 3.228, -16.542], [-5.447, 0.952, -16.532], [-9.357, 6.188, -16.514], [-2.07, 0.625, -16.51], [-1.479, 3.567, -16.512], [-5.718, 3.407, -15.933], [-1.797, 6.027, -15.917], [-9.658, 0.784, -15.765], [-3.386, 2.396, -15.229], [-11.234, 4.945, -15.2], [-7.312, 7.63, -15.164], [-8.035, 4.438, -15.162], [-4.127, 7.135, -15.139], [-0.22, 1.795, -15.095], [-3.793, 4.764, -14.628], [-11.629, 7.277, -14.558], [-7.648, 2.125, -14.495], [-6.07, 5.779, -13.837], [-9.316, 6.266, -13.839], [-10.004, 3.103, -13.85], [-5.317, 1.222, -13.799], [-1.48, 3.682, -13.849], [-2.118, 0.428, -13.749], [-2.011, 5.929, -13.287], [-9.733, 0.717, -12.899], [-3.246, 2.402, -12.769], [-5.969, 3.588, -12.562], [-5.902, 7.45, -12.073], [-9.63, 4.655, -12.029], [-0.309, 0.181, -11.589], [-0.104, 3.886, -11.433], [-3.631, 7.868, -11.299], [-8.004, 0.026, -11.183], [-7.696, 3.96, -10.968], [-4.212, 3.778, -10.954], [-0.027, 5.982, -9.996], [-0.008, 1.978, -9.844], [-3.831, 5.87, -9.776], [-7.907, 1.941, -9.664], [-7.841, 5.973, -9.606], [-3.939, 1.808, -9.59], [-9.93, 5.898, -8.366], [-1.856, 5.883, -8.349], [-5.82, 5.937, -8.288], [-1.897, 1.964, -8.288], [-9.916, 1.958, -8.291], [-5.934, 1.907, -8.226], [-9.848, 7.845, -6.963], [-9.856, 3.943, -6.973], [-5.886, 7.839, -6.894], [-5.888, 3.934, -6.966], [-1.948, 7.842, -6.963], [-1.942, 3.937, -6.96], [-7.861, 7.862, -5.61], [-7.861, 3.931, -5.61], [-3.93, 7.862, -5.61], [-3.93, 3.931, -5.61], [0.0, 0.0, -5.61], [0.0, 3.931, -5.61], [-7.861, 1.965, -4.171], [-7.861, 5.896, -4.171], [-3.93, 1.965, -4.171], [-3.93, 5.896, -4.171], [-11.791, 1.965, -4.171], [-11.791, 5.896, -4.171], [-9.826, 1.965, -2.731], [-9.826, 5.896, -2.731], [-5.896, 1.965, -2.731], [-5.896, 5.896, -2.731], [-1.965, 1.965, -2.731], [-1.965, 5.896, -2.731], [-9.826, 7.862, -1.39], [-9.826, 3.931, -1.39], [-5.896, 7.862, -1.39], [-5.896, 3.931, -1.39], [-1.965, 7.862, -1.39], [-1.965, 3.931, -1.39], [-7.861, 7.862, -0.048], [-7.861, 3.931, -0.048], [-3.93, 7.862, -0.048], [-3.93, 3.931, -0.048], [0.0, 0.0, -0.048], [0.0, 3.931, -0.048], [-7.861, 1.965, 1.39], [-7.861, 5.896, 1.39], [-3.93, 1.965, 1.39], [-3.93, 5.896, 1.39], [-11.791, 1.965, 1.39], [-11.791, 5.896, 1.39], [-9.826, 1.965, 2.83], [-9.826, 5.896, 2.83], [-5.896, 1.965, 2.83], [-5.896, 5.896, 2.83], [-1.965, 1.965, 2.83], [-1.965, 5.896, 2.83], [-9.826, 7.862, 4.172], [-9.826, 3.931, 4.172], [-5.896, 7.862, 4.172], [-5.896, 3.931, 4.172], [-1.965, 7.862, 4.172], [-1.965, 3.931, 4.172], [-7.861, 7.862, 5.513], [-7.861, 3.931, 5.513], [-3.93, 7.862, 5.513], [-3.93, 3.931, 5.513], [0.0, 0.0, 5.513], [0.0, 3.931, 5.513], [-7.881, 1.971, 6.966], [-7.855, 5.893, 6.943], [-3.913, 1.96, 6.966], [-3.939, 5.899, 6.943], [-11.792, 1.965, 6.973], [-11.792, 5.896, 6.926], [-9.831, 5.894, 8.351], [-1.964, 5.899, 8.35], [-5.898, 1.965, 8.372], [-5.898, 5.896, 8.387], [-9.839, 1.986, 8.439], [-1.955, 1.945, 8.439], [-9.84, 7.82, 9.712], [-1.956, 3.973, 9.711], [-5.868, 3.924, 9.732], [-5.928, 0.006, 9.732], [-9.858, 3.996, 9.756], [-1.938, 7.797, 9.755], [-3.895, 3.974, 11.066], [-7.902, 7.819, 11.068], [-7.843, 4.044, 11.024], [-3.953, 7.747, 11.022], [-11.746, 7.69, 11.148], [-0.051, 4.107, 11.147], [-3.509, 1.907, 12.371], [-8.292, 2.023, 12.374], [-11.798, 1.969, 12.354], [-7.829, 5.906, 12.65], [-3.974, 5.885, 12.649], [-11.796, 5.898, 12.852], [-4.78, 2.292, 14.258], [-7.026, 1.633, 14.262], [-2.23, 6.934, 14.35], [-1.67, 2.039, 14.311], [-10.138, 1.887, 14.311], [-9.577, 4.855, 14.35], [-6.286, 4.481, 14.323], [-5.521, 7.304, 14.323], [-9.812, 7.272, 15.146], [-1.993, 4.516, 15.145], [-0.229, 0.443, 15.628], [-11.577, 3.48, 15.629], [-8.157, 3.182, 15.711], [-3.651, 0.743, 15.71], [-4.18, 5.688, 15.735], [-7.628, 6.098, 15.733], [-0.008, 5.892, 16.436], [-3.899, 3.262, 16.491], [-7.907, 0.664, 16.494], [-2.303, 6.962, 17.041], [-10.22, 1.75, 17.002], [-6.252, 4.322, 16.986], [-1.587, 2.175, 17.002], [-9.502, 4.827, 17.041], [-5.557, 7.465, 16.987], [-5.906, 1.962, 17.734], [-1.973, 4.57, 17.726], [-9.835, 7.216, 17.722], [-4.265, 5.703, 18.449], [-0.325, 0.439, 18.455], [-8.192, 3.054, 18.44], [-3.615, 0.873, 18.439], [-11.478, 3.488, 18.454], [-7.546, 6.082, 18.451], [-3.943, 3.284, 19.251], [-0.006, 5.894, 19.266], [-7.872, 0.641, 19.26], [-2.244, 7.04, 19.874], [-10.111, 1.789, 19.882], [-6.17, 4.414, 19.871], [-5.637, 7.373, 19.875], [-1.697, 2.133, 19.878], [-9.564, 4.75, 19.874], [-5.908, 1.964, 20.548], [-1.975, 4.592, 20.563], [-9.83, 7.199, 20.579], [-4.292, 5.664, 21.18], [-0.35, 0.418, 21.185], [-8.219, 3.031, 21.183], [-3.596, 0.892, 21.172], [-11.45, 3.507, 21.184], [-7.513, 6.125, 21.19], [-7.866, 0.65, 21.894], [-3.947, 3.274, 21.876], [-0.012, 5.889, 21.883], [-6.214, 4.372, 22.608], [-2.285, 7.02, 22.6], [-10.14, 1.753, 22.61], [-5.591, 7.412, 22.608], [-1.67, 2.167, 22.589], [-9.524, 4.787, 22.602], [-5.918, 1.954, 23.415], [-1.968, 4.596, 23.365], [-9.817, 7.204, 23.41]]}}, {"contact_face": "(0001)", "contact_strains_percent": [-1.3, -5.0], "area_angstrom2": 92.7, "formula": "As30Ga54P30Si70Ta38", "electron_barrier_eV": 0.74, "hole_barrier_eV": 1.06, "interface_energy_J_per_m2": 1.89, "rough_electron_barriers_at_the_semiconductors_upper_and_lower_faces_from_the_field_in_its_middle_eV": [0.45, 1.04], "k_mesh": [4, 2, 1], "largest_force_eV_per_angstrom": 0.096, "relaxation_settled": true, "thickest_mixed_layer_angstrom": 0.2, "contact_atoms": 108, "contact_atoms_over_3.6_angstrom_from_the_semiconductors": 75, "structure_from_the_learned_potential": {"lattice_angstrom": [[0.0, 7.861, 0.0], [-11.791, -3.931, 0.0], [3.186, 3.901, 42.738]], "species": ["Si", "Si", "Si", "Si", "Si", "Si", "Si", "Si", "Si", "Si", "Ta", "Ta", "Ta", "Ta", "Ta", "Ta", "Si", "Si", "Si", "Si", "Si", "Si", "Ta", "Ta", "Ta", "Ta", "Si", "Si", "Si", "Si", "P", "P", "Ta", "P", "P", "P", "P", "Ga", "Ga", "Ga", "Ga", "Ga", "Ga", "As", "As", "As", "As", "As", "As", "Ga", "Ga", "Ga", "Ga", "Ga", "Ga", "P", "P", "P", "P", "P", "P", "Ga", "Ga", "Ga", "Ga", "Ga", "Ga", "As", "As", "As", "As", "As", "As", "Ga", "Ga", "Ga", "Ga", "Ga", "Ga", "P", "P", "P", "P", "P", "P", "Ga", "Ga", "Ga", "Ga", "Ga", "Ga", "As", "As", "As", "As", "As", "As", "Ga", "Ga", "Ga", "Ga", "Ga", "Ga", "P", "P", "P", "P", "P", "P", "Ga", "Ga", "Ga", "Ga", "Ga", "Ga", "As", "As", "As", "As", "As", "As", "Ga", "Ga", "Ga", "Ga", "Ga", "Ga", "P", "P", "P", "P", "P", "P", "Ga", "Ga", "Ga", "Ga", "Ga", "Ga", "As", "As", "As", "As", "As", "Ta", "Ta", "As", "Ta", "Ta", "Ta", "Ta", "Si", "Si", "Si", "Si", "Si", "Si", "Si", "Si", "Ta", "Si", "Si", "Si", "Si", "Si", "Si", "Si", "Si", "Si", "Ta", "Si", "Ta", "Ta", "Ta", "Ta", "Si", "Si", "Ta", "Ta", "Ta", "Ta", "Ta", "Si", "Si", "Si", "Si", "Si", "Si", "Si", "Si", "Si", "Si", "Ta", "Ta", "Ta", "Ta", "Ta", "Si", "Si", "Si", "Si", "Si", "Si", "Si", "Si", "Si", "Si", "Si", "Si", "Si", "Si", "Si", "Si", "Si", "Si", "Si", "Si", "Ta", "Ta", "Ta", "Ta", "Ta"], "cartesian_positions_angstrom": [[-2.725, 2.733, -16.85], [-5.171, 1.256, -16.852], [-7.448, 5.213, -16.772], [-0.448, 6.632, -16.77], [-5.148, -1.253, -16.747], [-7.516, 2.687, -16.741], [-9.847, -1.22, -16.728], [-9.84, 1.273, -16.725], [-2.751, 5.237, -16.73], [-0.38, 1.298, -16.735], [-9.842, 3.957, -16.738], [-7.482, 0.031, -16.768], [-2.757, 0.066, -16.748], [-0.413, 3.951, -16.765], [-5.137, 3.922, -16.747], [-3.954, 1.997, -14.815], [-4.03, -0.562, -14.647], [-11.155, 3.276, -14.607], [-3.865, 4.55, -14.602], [-8.519, 4.626, -14.596], [-8.555, -0.763, -14.584], [-11.135, 0.796, -14.57], [-10.92, -1.962, -14.499], [-8.763, 2.006, -14.496], [-6.246, -1.965, -14.472], [-1.642, 5.937, -14.465], [-6.349, 3.181, -14.416], [-6.287, 0.767, -14.422], [-1.517, 0.775, -14.404], [-1.642, 3.182, -14.394], [-9.836, 0.022, -12.744], [-9.83, 3.947, -12.705], [-3.946, 5.99, -12.492], [-5.946, 4.216, -12.447], [-6.099, -0.352, -12.446], [-1.822, 4.273, -12.432], [-1.866, -0.32, -12.432], [-3.98, 1.054, -12.328], [-7.925, 4.019, -11.168], [-11.709, 3.876, -11.135], [-11.693, 0.12, -11.122], [-7.983, -0.078, -11.104], [-3.898, 3.928, -10.822], [-3.93, 1.76, -9.857], [-7.895, 1.981, -9.793], [-11.756, -1.942, -9.792], [-3.936, 6.156, -9.784], [-7.926, -1.982, -9.635], [-11.722, 1.995, -9.624], [-5.897, 1.939, -8.364], [-1.962, 1.943, -8.364], [-1.995, 5.903, -8.317], [-5.871, 5.892, -8.316], [-9.877, -1.967, -8.238], [-9.768, 1.976, -8.233], [-9.825, 0.002, -6.928], [-9.826, 3.935, -6.919], [-5.898, -0.002, -6.968], [-5.885, 3.909, -6.989], [-1.964, 0.004, -6.966], [-1.978, 3.915, -6.992], [-7.861, 0.0, -5.61], [-7.861, 3.931, -5.61], [-3.93, 0.0, -5.61], [-3.93, 3.931, -5.61], [0.0, 0.0, -5.61], [0.0, 3.931, -5.61], [-7.861, 1.965, -4.171], [-7.861, -1.965, -4.171], [-3.93, 1.965, -4.171], [-3.93, 5.896, -4.171], [-11.791, -1.965, -4.171], [-11.791, 1.965, -4.171], [-9.826, 1.965, -2.731], [-9.826, -1.965, -2.731], [-5.896, 1.965, -2.731], [-5.896, 5.896, -2.731], [-1.965, 1.965, -2.731], [-1.965, 5.896, -2.731], [-9.826, 0.0, -1.39], [-9.826, 3.931, -1.39], [-5.896, 0.0, -1.39], [-5.896, 3.931, -1.39], [-1.965, 0.0, -1.39], [-1.965, 3.931, -1.39], [-7.861, 0.0, -0.048], [-7.861, 3.931, -0.048], [-3.93, 0.0, -0.048], [-3.93, 3.931, -0.048], [0.0, 0.0, -0.048], [0.0, 3.931, -0.048], [-7.861, 1.965, 1.39], [-7.861, -1.965, 1.39], [-3.93, 1.965, 1.39], [-3.93, 5.896, 1.39], [-11.791, -1.965, 1.39], [-11.791, 1.965, 1.39], [-9.826, 1.965, 2.83], [-9.826, -1.965, 2.83], [-5.896, 1.965, 2.83], [-5.896, 5.896, 2.83], [-1.965, 1.965, 2.83], [-1.965, 5.896, 2.83], [-9.826, 0.0, 4.172], [-9.826, 3.931, 4.172], [-5.896, 0.0, 4.172], [-5.896, 3.931, 4.172], [-1.965, 0.0, 4.172], [-1.965, 3.931, 4.172], [-7.861, 0.0, 5.513], [-7.861, 3.931, 5.513], [-3.93, 0.0, 5.513], [-3.93, 3.931, 5.513], [0.0, 0.0, 5.513], [0.0, 3.931, 5.513], [-7.86, 1.965, 6.948], [-7.862, -1.966, 6.932], [-3.947, 1.965, 6.975], [-3.898, 5.895, 6.975], [-11.815, -1.966, 6.966], [-11.787, 1.964, 6.988], [-5.896, 5.899, 8.339], [-9.826, -1.965, 8.346], [-9.8, 1.965, 8.392], [-5.921, 1.967, 8.397], [-1.99, 1.967, 8.41], [-1.944, 5.896, 8.452], [-9.729, 3.955, 9.719], [-5.988, -0.03, 9.718], [-9.729, -0.026, 9.72], [-5.988, 3.963, 9.716], [-1.964, 0.024, 9.8], [-1.965, 3.905, 9.803], [-11.642, 3.977, 11.0], [-11.642, -0.037, 11.001], [-4.074, -0.059, 11.005], [-4.078, 3.988, 11.009], [-7.856, 3.987, 11.23], [-7.857, -0.058, 11.23], [-0.102, 5.899, 12.442], [-4.001, 1.964, 12.47], [-7.863, 1.964, 12.503], [-3.969, 5.896, 12.634], [-11.688, -1.963, 12.636], [-1.967, 0.116, 12.74], [-1.97, 3.821, 12.74], [-7.843, -1.967, 12.88], [-5.571, 5.895, 14.817], [-10.104, -1.966, 14.822], [-0.744, 5.897, 14.887], [-3.146, 1.962, 14.892], [-3.2, 4.555, 14.901], [-3.184, -0.625, 14.905], [-10.169, 3.286, 14.925], [-0.668, 3.307, 14.914], [-0.683, 0.624, 14.919], [-5.507, 3.291, 14.932], [-5.516, 0.639, 14.931], [-10.179, 0.644, 14.936], [-7.843, 1.965, 14.969], [-7.835, -0.555, 15.022], [-7.842, 4.486, 15.024], [-5.423, -0.652, 17.09], [-10.252, -3.28, 17.091], [-5.541, 4.581, 17.091], [-10.133, -0.648, 17.094], [-0.706, 7.232, 17.107], [-0.818, 4.571, 17.104], [-3.176, 0.631, 17.107], [-3.118, 5.892, 17.111], [-3.066, 3.29, 17.11], [-0.766, 1.967, 17.123], [-7.839, -1.966, 17.187], [-5.476, 1.962, 17.186], [-10.204, 1.967, 17.189], [-7.898, 0.649, 17.194], [-7.778, 3.283, 17.197], [-4.302, 3.924, 19.322], [-1.944, -0.002, 19.321], [-9.029, 3.94, 19.344], [-6.648, -0.012, 19.343], [-11.379, 0.002, 19.32], [-4.295, -1.265, 19.331], [-1.947, 2.678, 19.327], [-9.029, -1.246, 19.354], [-6.66, 2.675, 19.368], [-11.391, 2.689, 19.351], [-4.291, 1.238, 19.351], [-1.943, 5.182, 19.326], [-9.017, 1.256, 19.368], [-6.648, 5.175, 19.356], [-11.385, -2.67, 19.336], [-5.479, 5.894, 21.546], [-3.122, 1.962, 21.534], [-10.2, -1.964, 21.54], [-7.838, 1.964, 21.55], [-0.768, 5.894, 21.537], [-5.531, 3.292, 21.556], [-3.182, -0.639, 21.531], [-10.259, 3.297, 21.545], [-7.895, -0.641, 21.556], [-0.823, 3.288, 21.541], [-3.068, 4.562, 21.537], [-0.712, 0.642, 21.549], [-7.786, 4.57, 21.563], [-5.425, 0.636, 21.56], [-10.145, 0.634, 21.541], [-5.539, 4.568, 23.773], [-3.17, 0.627, 23.753], [-10.249, -3.29, 23.761], [-7.885, 0.634, 23.781], [-0.806, 4.567, 23.756], [-3.063, 3.29, 23.754], [-0.718, 7.224, 23.759], [-7.775, 3.293, 23.776], [-5.426, -0.636, 23.779], [-10.139, -0.628, 23.756], [-5.476, 1.963, 23.791], [-3.133, 5.895, 23.752], [-10.182, 1.964, 23.755], [-7.836, -1.966, 23.793], [-0.76, 1.964, 23.793]]}, "structure_relaxed_in_r2scan": {"lattice_angstrom": [[0.0, 7.861, 0.0], [-11.791, -3.931, 0.0], [3.186, 3.89, 42.768]], "species": ["Si", "Si", "Si", "Si", "Si", "Si", "Si", "Si", "Si", "Si", "Ta", "Ta", "Ta", "Ta", "Ta", "Ta", "Si", "Si", "Si", "Si", "Si", "Si", "Ta", "Ta", "Ta", "Ta", "Si", "Si", "Si", "Si", "P", "P", "Ta", "P", "P", "P", "P", "Ga", "Ga", "Ga", "Ga", "Ga", "Ga", "As", "As", "As", "As", "As", "As", "Ga", "Ga", "Ga", "Ga", "Ga", "Ga", "P", "P", "P", "P", "P", "P", "Ga", "Ga", "Ga", "Ga", "Ga", "Ga", "As", "As", "As", "As", "As", "As", "Ga", "Ga", "Ga", "Ga", "Ga", "Ga", "P", "P", "P", "P", "P", "P", "Ga", "Ga", "Ga", "Ga", "Ga", "Ga", "As", "As", "As", "As", "As", "As", "Ga", "Ga", "Ga", "Ga", "Ga", "Ga", "P", "P", "P", "P", "P", "P", "Ga", "Ga", "Ga", "Ga", "Ga", "Ga", "As", "As", "As", "As", "As", "As", "Ga", "Ga", "Ga", "Ga", "Ga", "Ga", "P", "P", "P", "P", "P", "P", "Ga", "Ga", "Ga", "Ga", "Ga", "Ga", "As", "As", "As", "As", "As", "Ta", "Ta", "As", "Ta", "Ta", "Ta", "Ta", "Si", "Si", "Si", "Si", "Si", "Si", "Si", "Si", "Ta", "Si", "Si", "Si", "Si", "Si", "Si", "Si", "Si", "Si", "Ta", "Si", "Ta", "Ta", "Ta", "Ta", "Si", "Si", "Ta", "Ta", "Ta", "Ta", "Ta", "Si", "Si", "Si", "Si", "Si", "Si", "Si", "Si", "Si", "Si", "Ta", "Ta", "Ta", "Ta", "Ta", "Si", "Si", "Si", "Si", "Si", "Si", "Si", "Si", "Si", "Si", "Si", "Si", "Si", "Si", "Si", "Si", "Si", "Si", "Si", "Si", "Ta", "Ta", "Ta", "Ta", "Ta"], "cartesian_positions_angstrom": [[-2.746, 2.735, -16.828], [-5.159, 1.276, -16.826], [-7.47, 5.231, -16.768], [-0.433, 6.637, -16.763], [-5.136, -1.219, -16.762], [-7.506, 2.683, -16.742], [-9.842, -1.203, -16.724], [-9.86, 1.279, -16.722], [-2.77, 5.231, -16.746], [-0.397, 1.326, -16.728], [-9.845, 3.971, -16.74], [-7.482, 0.036, -16.782], [-2.744, 0.071, -16.736], [-0.425, 3.97, -16.778], [-5.157, 3.948, -16.742], [-3.961, 2.016, -14.763], [-4.046, -0.558, -14.622], [-11.147, 3.272, -14.592], [-3.865, 4.569, -14.59], [-8.536, 4.657, -14.591], [-8.566, -0.722, -14.574], [-11.129, 0.789, -14.566], [-10.896, -1.96, -14.491], [-8.785, 2.021, -14.509], [-6.252, -1.956, -14.496], [-1.646, 5.955, -14.486], [-6.348, 3.166, -14.437], [-6.312, 0.787, -14.43], [-1.52, 0.816, -14.396], [-1.631, 3.195, -14.419], [-9.824, 0.04, -12.713], [-9.837, 3.958, -12.665], [-3.95, 6.01, -12.478], [-5.913, 4.207, -12.474], [-6.103, -0.377, -12.44], [-1.849, 4.238, -12.428], [-1.854, -0.368, -12.437], [-3.974, 1.001, -12.314], [-7.911, 4.034, -11.204], [-11.705, 3.858, -11.145], [-11.705, 0.114, -11.126], [-7.979, -0.068, -11.089], [-3.884, 3.908, -10.846], [-3.93, 1.755, -9.849], [-7.889, 2.0, -9.794], [-11.759, -1.955, -9.791], [-3.931, 6.138, -9.755], [-7.907, -1.984, -9.629], [-11.736, 1.988, -9.612], [-5.9, 1.946, -8.358], [-1.958, 1.939, -8.356], [-1.996, 5.893, -8.298], [-5.864, 5.891, -8.298], [-9.875, -1.976, -8.248], [-9.767, 1.979, -8.24], [-9.823, 0.0, -6.928], [-9.826, 3.934, -6.911], [-5.898, 0.003, -6.956], [-5.887, 3.91, -6.97], [-1.962, 0.002, -6.951], [-1.975, 3.909, -6.975], [-7.861, 0.0, -5.61], [-7.861, 3.931, -5.61], [-3.93, 0.0, -5.61], [-3.93, 3.931, -5.61], [0.0, 0.0, -5.61], [0.0, 3.931, -5.61], [-7.861, 1.965, -4.171], [-7.861, -1.965, -4.171], [-3.93, 1.965, -4.171], [-3.93, 5.896, -4.171], [-11.791, -1.965, -4.171], [-11.791, 1.965, -4.171], [-9.826, 1.965, -2.731], [-9.826, -1.965, -2.731], [-5.896, 1.965, -2.731], [-5.896, 5.896, -2.731], [-1.965, 1.965, -2.731], [-1.965, 5.896, -2.731], [-9.826, 0.0, -1.39], [-9.826, 3.931, -1.39], [-5.896, 0.0, -1.39], [-5.896, 3.931, -1.39], [-1.965, 0.0, -1.39], [-1.965, 3.931, -1.39], [-7.861, 0.0, -0.048], [-7.861, 3.931, -0.048], [-3.93, 0.0, -0.048], [-3.93, 3.931, -0.048], [0.0, 0.0, -0.048], [0.0, 3.931, -0.048], [-7.861, 1.965, 1.39], [-7.861, -1.965, 1.39], [-3.93, 1.965, 1.39], [-3.93, 5.896, 1.39], [-11.791, -1.965, 1.39], [-11.791, 1.965, 1.39], [-9.826, 1.965, 2.83], [-9.826, -1.965, 2.83], [-5.896, 1.965, 2.83], [-5.896, 5.896, 2.83], [-1.965, 1.965, 2.83], [-1.965, 5.896, 2.83], [-9.826, 0.0, 4.172], [-9.826, 3.931, 4.172], [-5.896, 0.0, 4.172], [-5.896, 3.931, 4.172], [-1.965, 0.0, 4.172], [-1.965, 3.931, 4.172], [-7.861, 0.0, 5.513], [-7.861, 3.931, 5.513], [-3.93, 0.0, 5.513], [-3.93, 3.931, 5.513], [0.0, 0.0, 5.513], [0.0, 3.931, 5.513], [-7.861, 1.965, 6.941], [-7.864, -1.965, 6.929], [-3.945, 1.966, 6.969], [-3.893, 5.895, 6.966], [-11.82, -1.964, 6.959], [-11.788, 1.964, 6.98], [-5.892, 5.895, 8.341], [-9.832, -1.965, 8.351], [-9.797, 1.964, 8.398], [-5.924, 1.966, 8.401], [-1.993, 1.965, 8.424], [-1.941, 5.894, 8.464], [-9.738, 3.96, 9.709], [-5.976, -0.036, 9.703], [-9.736, -0.029, 9.714], [-5.978, 3.966, 9.707], [-1.959, 0.021, 9.785], [-1.962, 3.906, 9.794], [-11.653, 3.951, 10.996], [-11.652, -0.018, 11.001], [-4.056, -0.041, 10.986], [-4.062, 3.965, 10.998], [-7.855, 3.985, 11.194], [-7.849, -0.055, 11.195], [-0.054, 5.899, 12.448], [-4.066, 1.957, 12.443], [-7.859, 1.965, 12.47], [-3.956, 5.899, 12.59], [-11.676, -1.967, 12.608], [-1.96, 0.147, 12.739], [-1.96, 3.777, 12.745], [-7.825, -1.966, 12.862], [-5.56, 5.898, 14.797], [-10.116, -1.969, 14.818], [-0.762, 5.889, 14.912], [-3.145, 1.972, 14.912], [-3.193, 4.555, 14.858], [-3.167, -0.623, 14.866], [-10.183, 3.3, 14.93], [-0.678, 3.304, 14.879], [-0.706, 0.621, 14.888], [-5.483, 3.309, 14.936], [-5.515, 0.629, 14.934], [-10.215, 0.628, 14.934], [-7.852, 1.966, 14.947], [-7.831, -0.558, 15.005], [-7.852, 4.487, 15.005], [-5.446, -0.652, 17.094], [-10.238, -3.283, 17.101], [-5.546, 4.58, 17.09], [-10.138, -0.647, 17.094], [-0.712, 7.218, 17.101], [-0.826, 4.562, 17.104], [-3.173, 0.645, 17.104], [-3.12, 5.896, 17.107], [-3.059, 3.3, 17.107], [-0.761, 1.965, 17.121], [-7.843, -1.966, 17.154], [-5.474, 1.97, 17.174], [-10.209, 1.961, 17.178], [-7.896, 0.657, 17.173], [-7.783, 3.273, 17.174], [-4.305, 3.923, 19.337], [-1.941, -0.0, 19.315], [-9.017, 3.936, 19.359], [-6.657, -0.003, 19.355], [-11.382, 0.007, 19.334], [-4.306, -1.266, 19.335], [-1.946, 2.676, 19.334], [-9.017, -1.254, 19.357], [-6.655, 2.679, 19.376], [-11.378, 2.682, 19.356], [-4.301, 1.246, 19.355], [-1.946, 5.189, 19.331], [-9.023, 1.253, 19.375], [-6.659, 5.186, 19.356], [-11.372, -2.671, 19.337], [-5.476, 5.896, 21.569], [-3.121, 1.963, 21.55], [-10.201, -1.964, 21.558], [-7.841, 1.965, 21.578], [-0.767, 5.895, 21.552], [-5.528, 3.297, 21.57], [-3.17, -0.638, 21.54], [-10.249, 3.297, 21.558], [-7.889, -0.641, 21.57], [-0.818, 3.288, 21.553], [-3.073, 4.564, 21.545], [-0.714, 0.641, 21.55], [-7.785, 4.572, 21.571], [-5.432, 0.634, 21.569], [-10.154, 0.63, 21.555], [-5.541, 4.573, 23.795], [-3.164, 0.633, 23.78], [-10.248, -3.288, 23.781], [-7.888, 0.632, 23.808], [-0.813, 4.568, 23.781], [-3.071, 3.287, 23.776], [-0.714, 7.225, 23.78], [-7.783, 3.293, 23.796], [-5.435, -0.635, 23.802], [-10.154, -0.635, 23.789], [-5.476, 1.963, 23.797], [-3.138, 5.897, 23.762], [-10.182, 1.963, 23.766], [-7.844, -1.965, 23.801], [-0.763, 1.965, 23.794]]}}], "notes_on_the_results": {"notes": ["in cells 1, 2 and 3 the two interfaces together are rich in the semiconductor's anions, as the search could choose among a face's endings and add atoms; a real contact with fewer to draw on could have another barrier", "the search could add or remove atoms at the chemical potentials given, as if from a reservoir, and the interface energy includes what that gained; had the two crystals been their only source, with pure elements left over or the alloy's proportions shifted, the same cells would give 2.10 J/m², or less if those elements reacted in turn", "along (001) this ordered alloy is a stack of pure planes, and the search tried only three of each face's four endings, so which parent compound's layer meets the contact, and a surplus of up to a plane, may come from that limit or from only a slight preference"]}, "run_times": ["structure search with the learned potential PET-MAD, 3 runs (202 to 222 atoms): 679 to 773 s each on 16 vCPUs (Intel Xeon).", "r²SCAN relaxation in our DFT code, 3 runs (202 to 222 atoms): 289 to 619 s each on 16 vCPUs (AMD EPYC, Intel Xeon).", "r²SCAN single point in our DFT code (206 atoms): 504 s on 60 vCPUs (Intel Xeon).", "r²SCAN single point in our DFT code, 2 runs (202 to 222 atoms): 89 to 260 s each on 60 vCPUs (AMD EPYC, Intel Xeon)."]}